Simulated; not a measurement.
{"formula": "Sc4RuCu2Zn", "space_group": "R-3m", "property": "Mössbauer parameters", "of": {"nucleus": "99Ru"}, "method": {"name": "r²SCAN", "program": "dft", "known_error": "In our tests its isomer shifts missed 11 measured ones by 0.06 mm/s on average, of a range of 1.9."}, "notes": ["The parameters are for atoms at rest. Velocities are for the γ ray of 89.4 keV. The coupling is eQVzz, for the excited level's tabulated quadrupole moment Q of +231 mb (Stone, IAEA, INDC(NDS)-0833, 2021).", "The isomer shift is against Ru metal, from the density at the nucleus by a straight line that is fitted to the measured shifts of 11 sites. Four of those are complex ions, which we calculated in salts of our own choice. We haven't compared this nucleus's calculated couplings with measured ones."], "values": {"sites": {"Ru": {"isomer_shift_mm_per_s": 0.15, "quadrupole_coupling_mm_per_s": 0.12, "Vzz_1e21_V_per_m2": 1.59, "asymmetry": 0, "Vzz_axis": "along c (towards a neighbouring Sc)"}}}, "structure": {"cell": {"a": 4.594, "c": 22.535}, "sites": [["Sc", "6c", 0, 0, 0.1209], ["Sc", "6c", 0, 0, 0.3717], ["Ru", "3a", 0, 0, 0], ["Cu", "6c", 0, 0, 0.2491], ["Zn", "3b", 0, 0, 0.5]], "relaxed_in": "r²SCAN", "starting_structure": "a calculated one from the Alexandria database"}, "ground_state": {"method": "r²SCAN", "program": "dft", "energy_above_hull_meV_per_atom": 6, "magnetic_order": "none"}, "notes_on_the_results": {"notes": ["By Löwdin's projections, Ru's d orbitals hold 7.67 electrons, and dxy + dx²−y² − (dxz + dyz)/2 − dz² is +0.04, with z along the axis of Vzz. These counts move charge from anions to cations, so they compare only between sites with like neighbours, and to about 0.03 electron. A positive imbalance makes Vzz more positive, but uneven p orbitals, which aren't counted, often outweigh it."]}, "run_times": {"this_property": ["r²SCAN single point with electric field gradients (8 atoms, 2,916 k-points): 17 s on 16 vCPUs (AMD EPYC).", "r²SCAN single point with electric field gradients (8 atoms, 1,372 k-points): 31 s on 4 vCPUs (AMD EPYC).", "r²SCAN single point (8 atoms, 864 k-points): 25 s on 4 vCPUs (AMD EPYC).", "Together these used 8.3 vCPU-minutes."]}}